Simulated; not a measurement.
{"formula": "Ba2V2O7", "space_group": "P-1", "property": "core-level shift in X-ray photoemission", "of": {"line": "Ba 3d", "reference": "barium, in space group 229"}, "method": {"name": "r²SCAN without spin–orbit coupling, with a core electron taken out of one atom in a supercell of 88 atoms, and the valence electrons relaxed (ΔSCF). Our own script subtracts the reference crystal's result", "program": "VASP 6.6.1, with our DFT code and pydefect 0.10.1 for a charged supercell's images", "known_error": "In our tests on 16 lines of oxides with a gap, 11 shifts were 0.4 to 1.5 eV above the measured ones, by 1.1 on average, and the others, which were Ti's and those of the narrow-gap Bi₂O₂Se, were up to 0.8 below them."}, "notes": ["The hole leaves the supercell charged. The screening part includes a correction of +0.52 eV for its periodic images, with the electrons' permittivity of 3.3 to 3.5 that our DFT code gives in r²SCAN.", "Counted from the valence band's top, as the known error's measurements of such crystals are too, a shift tells as much of that top as of the atom's charge. Counted from the Fermi level, as most spectra are, the line would lie higher by up to that top's real distance from the conduction band. The top is r²SCAN's, whose error differs between kinds of state, so a small shift between two crystals with unlike tops may be the functional's.", "The sites of Ba are numbered as the structure lists them, and a value without a site is the mean over its atoms.", "A positive shift is a higher binding energy than the reference's. The initial-state part is from the level's depth in the ground state, and the screening part is positive where the hole is screened less well than in the reference. Satellites, vibrations and surfaces are left out.", "The level's depth is from the crystal's own cell, and the screening part from two runs of the supercell with the same settings, with the hole and without. There the hole's atom is a species of its own, and the others may have softer PAW files.", "The reference was calculated at its measured structure.", "The remaining notes are on the crystal's structure and ground state.", "In our tests on thirteen oxides of pentavalent V, the gap in r²SCAN was from 13% narrower than the measured one to 30% wider, and more often wider."], "caution": "The crystal's structure or ground state is in some doubt; see the notes after the results.", "values": {"binding_energy_from_the_valence_band_top_eV": 777.7, "binding_energy_shift_eV": -2.8, "initial_state_part_eV": -4.96, "screening_part_eV": 2.16, "binding_energy_from_the_valence_band_top_by_site_eV": {"Ba1": 777.7, "Ba2": 777.78, "Ba3": 777.78, "Ba4": 777.53}, "binding_energy_shift_by_site_eV": {"Ba1": -2.8, "Ba2": -2.72, "Ba3": -2.72, "Ba4": -2.97}, "initial_state_part_by_site_eV": {"Ba1": -4.97, "Ba2": -4.89, "Ba3": -4.87, "Ba4": -5.1}, "screening_part_by_site_eV": {"Ba1": 2.17, "Ba2": 2.17, "Ba3": 2.16, "Ba4": 2.13}, "counted_from": "the valence band's top", "reference_counted_from": "the Fermi level"}, "structure": {"cell": {"a": 7.337, "b": 7.343, "c": 13.572, "alpha": 80.78, "beta": 87.63, "gamma": 89.58}, "sites": [["Ba", "2i", 0.0863, 0.3308, 0.1576], ["Ba", "2i", 0.229, 0.741, 0.345], ["Ba", "2i", 0.3303, 0.2845, 0.8582], ["Ba", "2i", 0.3604, 0.8704, 0.6416], ["V", "2i", 0.1575, 0.8092, 0.0842], ["V", "2i", 0.172, 0.1962, 0.4134], ["V", "2i", 0.23, 0.4011, 0.6036], ["V", "2i", 0.433, 0.8026, 0.8942], ["O", "2i", 0.0049, 0.3233, 0.9541], ["O", "2i", 0.0078, 0.1196, 0.3478], ["O", "2i", 0.0563, 0.9517, 0.1535], ["O", "2i", 0.0911, 0.2853, 0.5249], ["O", "2i", 0.0935, 0.4419, 0.701], ["O", "2i", 0.2912, 0.6626, 0.1586], ["O", "2i", 0.2951, 0.3526, 0.3358], ["O", "2i", 0.2977, 0.9228, 0.9782], ["O", "2i", 0.2992, 0.6676, 0.8361], ["O", "2i", 0.3147, 0.0165, 0.4473], ["O", "2i", 0.3127, 0.598, 0.5393], ["O", "2i", 0.3975, 0.2603, 0.6536], ["O", "2i", 0.3973, 0.3173, 0.0477], ["O", "2i", 0.4803, 0.0331, 0.1957]], "relaxed_in": "r²SCAN", "starting_structure": "a calculated one from the Materials Project"}, "ground_state": {"method": "r²SCAN", "program": "our DFT code", "energy_above_hull_meV_per_atom": 0, "magnetic_order": "none"}, "notes_on_the_results": {"notes": ["The remaining notes are on the crystal's structure and ground state.", "Learned potentials relaxed some other structures of this formula and put them higher, and DFT didn't calculate them, so one may still be lower."]}, "run_times": {"this_property": ["Our DFT code, r²SCAN DFPT permittivity and Born charges with their ground state (44 atoms, 18 k-points): 6.8 min on 16 vCPUs (AMD EPYC).", "pydefect, image-charge correction: 3 s on 4 vCPUs (Intel Xeon).", "Its runs, timed or not, include those on its reference."]}}